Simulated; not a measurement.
{"series": "on several surfaces: first ZrCl₄ binds at X–H and loses Cl as HCl; and in this step the grafted group loses Cl as HCl to another X–H", "what_changes": "the surface", "about": "These values are gathered from the members' own records, and the series may have further members that aren't given here. A pair of members is compared in the methods that have both. The methods disagree on it if two put it in opposite orders, each by more than any stated margin, and it's otherwise too close to tell if one is within that margin. Signs are counted likewise. A percentage is null where the mean size is within the margin. Agreement between methods doesn't show that they're right.", "quantities": [{"quantity": "the largest rise on the whole way from the reactants to the products, any desorption included, in eV", "methods_and_checks": ["Plane-wave PAW DFT on slabs in VASP 6.6.1, with no zero-point terms. A learned potential proposed the structures, r²SCAN+rVV10 converged them, and any other method is a single point on those. This sort of step missed our check against measurements. Against 4 measured apparent activation energies, of silanes with silica's OH and of water with Al–CH₃, with zero-point terms added, r²SCAN+rVV10 was off by 0.27 eV on average (31% of their mean size), and too low in 2. On the same structures the error was 0.26 eV (30%) in HSE06-D3(BJ), 0.28 eV (33%) in rev-vdW-DF2, 0.48 eV (56%) in RPBE. Of 5 differences over 0.3 eV between those cases, r²SCAN+rVV10 had the right sign in 3, and was off by 0.45 eV (55%) on average. One reference was measured in supercritical CO₂, and one is our slope through two measured rates. No barrier of a metal precursor, or on a nitride, was checked. As a rough test of energies, one molecule's ligand exchanges in r²SCAN+rVV10 released this share of a whole cycle's measured heat, which includes the film's condensation: 72% for Al₂O₃. These checks, and any counts of repeated searches, are from calculations in our DFT code, another code. On our DFT code's structures for 81 cases, VASP's barriers and energies differed from that code's by a mean 0.016 eV in r²SCAN+rVV10 (1.4% of their mean size), by 0.009 eV or less in HSE06-D3(BJ) and RPBE (under 1%), and by 0.031 eV in rev-vdW-DF2 (3%). In the 38 quickest of 64 cases that were repeated whole, r²SCAN+rVV10's values differed by a median 0.013 eV (1%). But three of those searches ended with another path or site, and had values up to fourfold, or 1.5 eV, apart. RPBE has no dispersion term, so can put a state that dispersion binds, as it does a large adsorbed molecule, far too high. The methods' agreement is therefore also counted without it."], "members": [{"member": "hydroxylated monoclinic HfO₂(-111), with 2.3 terminal OH and 2.3 bridging OH per nm²", "note": "Its own record lists a doubt.", "r²SCAN+rVV10": 2.14, "HSE06-D3(BJ)": 2.15, "rev-vdW-DF2": 1.89, "RPBE": 1.41}, {"member": "hydroxylated monoclinic HfO₂(001), with 7.6 bridging OH per nm²", "note": "Its own record lists a doubt. Its step draws two distant sites together, and its energies may be far lower at a closer pair.", "r²SCAN+rVV10": 1.95, "HSE06-D3(BJ)": 1.88, "rev-vdW-DF2": 1.68, "RPBE": 0.97}], "agreement": {"margin": 0.03, "all methods but RPBE": {"on_each_member's_sign": {"agree": 2, "disagree": 0}, "on_each_pair's_order": {"agree": 1, "disagree": 0}}, "all methods": {"on_each_member's_sign": {"agree": 2, "disagree": 0}, "on_each_pair's_order": {"agree": 1, "disagree": 0}}, "HSE06-D3(BJ) against r²SCAN+rVV10": {"on_each_member's_sign": {"agree": 2, "disagree": 0}, "on_each_pair's_order": {"agree": 1, "disagree": 0}, "mean_difference": -0.03, "mean_absolute_difference_as_percent_of_the_mean_size": 2.0, "mean_absolute_difference_in_changes_between_members_as_percent_of_their_mean_size": 42.1}, "rev-vdW-DF2 against r²SCAN+rVV10": {"on_each_member's_sign": {"agree": 2, "disagree": 0}, "on_each_pair's_order": {"agree": 1, "disagree": 0}, "mean_difference": -0.26, "mean_absolute_difference_as_percent_of_the_mean_size": 12.7, "mean_absolute_difference_in_changes_between_members_as_percent_of_their_mean_size": 10.5}, "RPBE against r²SCAN+rVV10": {"on_each_member's_sign": {"agree": 2, "disagree": 0}, "on_each_pair's_order": {"agree": 1, "disagree": 0}, "mean_difference": -0.855, "mean_absolute_difference_as_percent_of_the_mean_size": 41.8, "mean_absolute_difference_in_changes_between_members_as_percent_of_their_mean_size": 131.6}}}, {"quantity": "the reaction energy, in eV", "methods_and_checks": ["Plane-wave PAW DFT on slabs in VASP 6.6.1, with no zero-point terms. A learned potential proposed the structures, r²SCAN+rVV10 converged them, and any other method is a single point on those. This sort of step missed our check against measurements. Against 4 measured apparent activation energies, of silanes with silica's OH and of water with Al–CH₃, with zero-point terms added, r²SCAN+rVV10 was off by 0.27 eV on average (31% of their mean size), and too low in 2. On the same structures the error was 0.26 eV (30%) in HSE06-D3(BJ), 0.28 eV (33%) in rev-vdW-DF2, 0.48 eV (56%) in RPBE. Of 5 differences over 0.3 eV between those cases, r²SCAN+rVV10 had the right sign in 3, and was off by 0.45 eV (55%) on average. One reference was measured in supercritical CO₂, and one is our slope through two measured rates. No barrier of a metal precursor, or on a nitride, was checked. As a rough test of energies, one molecule's ligand exchanges in r²SCAN+rVV10 released this share of a whole cycle's measured heat, which includes the film's condensation: 72% for Al₂O₃. These checks, and any counts of repeated searches, are from calculations in our DFT code, another code. On our DFT code's structures for 81 cases, VASP's barriers and energies differed from that code's by a mean 0.016 eV in r²SCAN+rVV10 (1.4% of their mean size), by 0.009 eV or less in HSE06-D3(BJ) and RPBE (under 1%), and by 0.031 eV in rev-vdW-DF2 (3%). In the 38 quickest of 64 cases that were repeated whole, r²SCAN+rVV10's values differed by a median 0.013 eV (1%). But three of those searches ended with another path or site, and had values up to fourfold, or 1.5 eV, apart. RPBE has no dispersion term, so can put a state that dispersion binds, as it does a large adsorbed molecule, far too high. The methods' agreement is therefore also counted without it."], "members": [{"member": "hydroxylated monoclinic HfO₂(-111), with 2.3 terminal OH and 2.3 bridging OH per nm²", "note": "Its own record lists a doubt.", "r²SCAN+rVV10": 2.05, "HSE06-D3(BJ)": 2.05, "rev-vdW-DF2": 1.75, "RPBE": 0.81}, {"member": "hydroxylated monoclinic HfO₂(001), with 7.6 bridging OH per nm²", "note": "Its own record lists a doubt. Its step draws two distant sites together, and its energies may be far lower at a closer pair. In RPBE another of its products lies lower.", "r²SCAN+rVV10": 1.53, "HSE06-D3(BJ)": 1.5, "rev-vdW-DF2": 1.37, "RPBE": 0.84}], "agreement": {"margin": 0.03, "all methods but RPBE": {"on_each_member's_sign": {"agree": 2, "disagree": 0}, "on_each_pair's_order": {"agree": 1, "disagree": 0}}, "all methods": {"on_each_member's_sign": {"agree": 2, "disagree": 0}, "on_each_pair's_order": {"agree": 0, "disagree": 0, "too_close_to_tell": 1}}, "HSE06-D3(BJ) against r²SCAN+rVV10": {"on_each_member's_sign": {"agree": 2, "disagree": 0}, "on_each_pair's_order": {"agree": 1, "disagree": 0}, "mean_difference": -0.015, "mean_absolute_difference_as_percent_of_the_mean_size": 0.8, "mean_absolute_difference_in_changes_between_members_as_percent_of_their_mean_size": 5.8}, "rev-vdW-DF2 against r²SCAN+rVV10": {"on_each_member's_sign": {"agree": 2, "disagree": 0}, "on_each_pair's_order": {"agree": 1, "disagree": 0}, "mean_difference": -0.23, "mean_absolute_difference_as_percent_of_the_mean_size": 12.8, "mean_absolute_difference_in_changes_between_members_as_percent_of_their_mean_size": 26.9}, "RPBE against r²SCAN+rVV10": {"on_each_member's_sign": {"agree": 2, "disagree": 0}, "on_each_pair's_order": {"agree": 0, "disagree": 0, "too_close_to_tell": 1}, "mean_difference": -0.965, "mean_absolute_difference_as_percent_of_the_mean_size": 53.9, "mean_absolute_difference_in_changes_between_members_as_percent_of_their_mean_size": 105.8}}}]}